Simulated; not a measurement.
{"formula": "CuN4S4Cl2", "space_group": "Pnma", "property": "band gap", "method": {"name": "HSE06, without phonons or spin–orbit coupling", "program": "dft", "known_error": "In our tests on 44 magnetic insulators of 3d metals, HSE06 missed the measured gap, mostly an edge of absorption, by 0.7 eV on average, and was usually too wide."}, "notes": ["Whether the gap is direct is judged in the zone of the magnetic cell, which is twice as large as the crystal's primitive cell and folds its bands.", "Excitations within a partly filled d shell can absorb light far below this gap.", "The remaining notes are on the crystal's structure and ground state.", "r²SCAN+rVV10 can choose the wrong magnetic order, or give one to a crystal that really has none."], "values": {"band_gap_eV": 2.74, "gap_type": "indirect, but nearly direct", "least_direct_gap_eV": 2.76, "sizes_of_the_largest_moments_within_atomic_spheres_μB": {"Cu": 0.66, "Cl": 0.14}}, "structure": {"cell": {"a": 18.743, "b": 6.557, "c": 6.478}, "sites": [["Cu", "4a", 0, 0, 0], ["N", "8d", 0.1273, 0.0543, 0.1262], ["N", "8d", 0.2142, 0.0535, 0.4347], ["S", "4c", 0.1695, 0.25, 0.0291], ["S", "4c", 0.256, 0.25, 0.3427], ["S", "8d", 0.1302, 0.0467, 0.3774], ["Cl", "4c", 0.0152, 0.25, 0.7591], ["Cl", "4c", 0.4623, 0.25, 0.2791]], "relaxed_in": "r²SCAN+rVV10", "starting_structure": "a measured one from the Crystallography Open Database"}, "ground_state": {"method": "r²SCAN+rVV10", "program": "dft", "energy_above_hull_meV_per_atom": 410, "band_gap_eV": 1.1, "magnetic_order": "antiferromagnetic"}, "run_times": {"this_property": ["HSE06 single point with band energies (88 atoms, 4 k-points, bands at 1 k-point, spin-polarised): 56 s on 32 vCPUs (AMD EPYC)."]}}